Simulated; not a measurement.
{"formula": "CdP4", "space_group": "P2_1/c", "property": "point defect", "of": {"defect": "Se on P's site", "site": ["P", "4e", 0.2623, 0.2104, 0.7519]}, "method": {"name": "HSE06 supercell at one k-point, with the atoms held where r²SCAN left them after a search in PBEsol, and corrected for its size", "program": "VASP 6.6.1, with our DFT code for the band gap and the permittivities, and pydefect 0.10.1 for the correction"}, "notes": ["Only the nearest neighbours are listed, so longer bonds may be left out."], "caution": "Some of these results are doubtful; see the notes after them.", "values": {"host_band_gap_eV": 1.03}, "structure": {"cell": {"a": 5.289, "b": 5.176, "c": 7.66, "beta": 99.41}, "sites": [["Cd", "2a", 0, 0, 0], ["P", "4e", 0.2623, 0.2104, 0.7519], ["P", "4e", 0.3995, 0.602, 0.1003]], "relaxed_in": "r²SCAN", "starting_structure": "a measured one from the Crystallography Open Database"}, "ground_state": {"method": "r²SCAN", "program": "our DFT code", "energy_above_hull_meV_per_atom": 0, "magnetic_order": "none"}, "repeats": [{"of": "the study of a defect in HSE06", "report": ["Where the record gives no value, any figure that this repeat has for it isn't a value either.", "Our DFT code repeated one HSE06 run for each charge that counts, on the structure that was picked from VASP's runs, with its own PAW files. Counting from the valence-band top, it has (+1/−1) unsettled at 0.73 eV (unsettled at 0.74 eV). VASP's values are in brackets. The gap, the step from the supercell's k-point to the true valence-band top and the permittivity weren't repeated. Our DFT code's orbitals weren't examined, so VASP's runs decide which states count."], "run_times": {"this_calculation": ["Our DFT code, HSE06 single point, 3 runs (50 atoms, 1 k-point): from 31 s (charged cell) to 33 s on 16 vCPUs (AMD EPYC), summing to 95 s.", "pydefect, finite-size charge corrections, 2 runs: 2 s each on 4 vCPUs (AMD EPYC).", "Our DFT code, r²SCAN single point with band energies (10 atoms, 90 k-points, bands at 26 k-points): 13 s on 4 vCPUs (AMD EPYC).", "Together these used 26 vCPU-minutes."]}}], "notes_on_the_results": {"notes": ["Charges from +1 to −1 were calculated, in a supercell of 50 atoms whose images lie 10.0 Å apart. There, at one mean-value k-point, away from Γ, VASP relaxed 13 defect structures with PBEsol, and then, with r²SCAN, the best at each charge that the defect held. A relaxation stops, often at its first step in the second functional, once it is predicted to gain under 4 meV more in the first or 8 meV in the second, and that gain is counted. One that runs out of steps may have up to 50 meV left. The size correction (after Kumagai and Oba) uses a static permittivity of 16 to 26 by axis. Of two sites it is on the one that is lowest at a charge of +1, by 0.64 eV in PBEsol. Its other charges were started only there, and on another site its levels may differ.", "VASP then ran HSE06 on two of the defect's structures and on the perfect cell, with the atoms held. Those are the states that were stable in r²SCAN or might become so, and the hybrid hasn't tested any other charge. The valence-band top is the perfect cell's highest level, moved by r²SCAN's step from its k-point to the true top, and the gap of 1.0 eV is HSE06's by our DFT code.", "As the Fermi level rises through the gap, the defect's charge seems to go from +1 to −1. (+1/−1) isn't settled: at a charge of 0, not every starting structure settled in the search for a distortion that traps its electron. Whatever that state's energy, the charges +1 and −1 cross 0.74 eV above the valence-band top and 0.29 eV below the conduction-band bottom, so the donor level is at least that deep. The charge of −1 may not be stable at all, since the state at a charge of 0 may lie lower.", "Counting from the valence-band top, the study from r²SCAN's energies, in the same gap, has (+1/−1) unsettled at 0.70 eV.", "At a charge of +1, it has 2 P at 2.29 to 2.32 Å and 1 Cd at 2.84 Å, where P had 2 P at 2.18 Å and 1 Cd at 2.65 Å. At a charge of −1, it has 1 P at 2.26 Å and 1 Cd at 2.65 Å, where P had 2 P at 2.18 Å and 1 Cd at 2.65 Å (of which 1 P is now 3.16 Å away), and lies 1.0 Å off the site.", "Not every starting structure settled in the search for a distortion that traps an electron at a charge of +1, so a lower state at a charge of 0 may have been missed.", "The remaining notes are on the crystal's structure and ground state.", "At its size, the gap in r²SCAN is typically 20 to 40% too narrow, by our tests, and can be under half the real one."], "on_the_method": {"known_error": "Twenty donors' levels were 0.13 eV from measured ones on average, but the eight deeper than 0.1 eV were 0.3 off and the worst 1.2."}}, "run_times": {"this_property": ["Our DFT code, r²SCAN single point (10 atoms, 48 k-points): 8 s on 4 vCPUs (AMD EPYC).", "Our DFT code, HSE06 single point with band energies (10 atoms, 72 k-points, bands at 5 k-points): 91 s on 16 vCPUs (AMD EPYC).", "Our DFT code, r²SCAN single point with band energies (10 atoms, 90 k-points, bands at 4 k-points): 10 s on 4 vCPUs (AMD EPYC).", "Our DFT code, r²SCAN DFPT Γ-point phonons, permittivity and Born charges with their ground state (10 atoms, 120 k-points, 486-point k-mesh for the density and further k-points of its own for the field's response): 78 s on 16 vCPUs (AMD EPYC).", "Our DFT code, r²SCAN DFPT Γ-point phonons with their ground state (10 atoms, 420 k-points): 64 s on 16 vCPUs (AMD EPYC).", "pydefect, finite-size charge corrections, 14 runs: 2 to 3 s each on 4 vCPUs, summing to 29 s.", "Its runs, timed or not, include those on the perfect crystal, and the semilocal search for the defect's structures."]}}